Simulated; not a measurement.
{"formula": "RhSi2O(PO4)3", "space_group": "P321", "property": "band gap", "method": {"name": "HSE06, without phonons or spin–orbit coupling, but for the values that name the coupling", "program": "dft"}, "notes": ["If this gap lies between the filled and the empty d levels of Rh, excitations within that shell can absorb light far below it."], "values": {"band_gap_eV": 4.38, "gap_type": "direct", "valence_top_at": "M", "conduction_bottom_at": "M", "least_direct_gap_eV": 4.38, "band_gap_with_spin_orbit_eV": 4.37}, "structure": {"cell": {"a": 8.124, "c": 8.752}, "sites": [["Rh", "2c", 0, 0, 0.2455], ["Si", "2d", "1/3", "2/3", 0.1343], ["Si", "2d", "1/3", "2/3", 0.4991], ["P", "3e", 0.2871, 0, 0], ["P", "3f", 0.7193, 0, 0.5], ["O", "2d", "1/3", "2/3", 0.3171], ["O", "6g", 0.0986, 0.8601, 0.3734], ["O", "6g", 0.1029, 0.2438, 0.8775], ["O", "6g", 0.1462, 0.4818, 0.0726], ["O", "6g", 0.153, 0.6755, 0.5693]], "relaxed_in": "r²SCAN", "starting_structure": "a calculated one from the Materials Project"}, "ground_state": {"method": "r²SCAN", "program": "dft", "energy_above_hull_meV_per_atom": 6, "band_gap_eV": 2.7, "magnetic_order": "none"}, "notes_on_the_results": {"notes": ["The valence bands are as high at K, to within 0.01 eV.", "The gap with spin–orbit coupling is HSE06's, less the 0.01 eV that the coupling takes from the gap in r²SCAN on this structure."], "on_the_method": {"known_error": "In our tests on 13 compounds of Ru, Rh or Os without moments, to which it gave under 2.3 eV, HSE06's gap was always wider than the measured one, by 0.35 eV on average."}}, "run_times": {"this_property": ["HSE06 single point with band energies (38 atoms, 18 k-points, bands at 2 k-points): 43 s on 16 vCPUs (AMD EPYC).", "r²SCAN+SOC single point with band energies (38 atoms, 18 k-points, with a search for the band edges over many further k-points): 2.0 min on 16 vCPUs (AMD EPYC).", "Together these used 44 vCPU-minutes.", "Of these, the runs added for a study of the band edges with spin–orbit coupling (methods run: r²SCAN+SOC) used 33 vCPU-minutes.", "A calculation may also rest on runs that weren't added for it."]}}